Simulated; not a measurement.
{"formula": "Ba3O2Cl2", "space_group": "C2/m", "property": "band gap", "method": {"name": "HSE06, without phonons or spin–orbit coupling, but for the values that name the coupling", "program": "dft", "known_error": "In our tests on 150 semiconductors to which it gave 1 to 4 eV, HSE06 missed the measured gap by 0.3 eV on average, and was up to about 1 eV too narrow in ionic ones."}, "notes": ["HSE06's band edges were sought on its k-mesh, at points where the ground state's bands lie at or near their edges, and where its own levels pointed to a narrower gap. So a place that symmetry doesn't fix is usually taken from those bands, and is only rough.", "Coordinates of k are in the reciprocal axes of the conventional cell."], "values": {"band_gap_eV": 3.86, "gap_type": "indirect", "valence_top_at": "near k = (0, 0.52, 0)", "conduction_bottom_at": "Γ", "least_direct_gap_eV": 4.28, "least_direct_gap_at": "Γ", "band_gap_with_spin_orbit_eV": 3.85}, "structure": {"cell": {"a": 14.174, "b": 4.236, "c": 7.463, "beta": 111.08}, "sites": [["Ba", "2a", 0, 0, 0], ["Ba", "4i", 0.3025, 0, 0.2283], ["O", "4i", 0.1539, 0, 0.9086], ["Cl", "4i", 0.3739, 0, 0.6942]], "relaxed_in": "r²SCAN+rVV10", "starting_structure": "a calculated one from the Alexandria database"}, "ground_state": {"method": "r²SCAN+rVV10", "program": "dft", "energy_above_hull_meV_per_atom": 59, "band_gap_eV": 2.9, "magnetic_order": "none"}, "notes_on_the_results": {"notes": ["The gap with spin–orbit coupling is HSE06's, less the 0.01 eV that the coupling takes from the gap in r²SCAN on this structure."]}, "run_times": {"this_property": ["HSE06 single point with band energies (7 atoms, 48 k-points, bands at 6 k-points): 24 s on 16 vCPUs (Intel Xeon).", "r²SCAN single point, 2 runs (7 atoms): 7 s (48 k-points) and 19 s (200 k-points) on 4 vCPUs (Intel Xeon).", "r²SCAN single point with band energies, 2 runs (7 atoms, 48 k-points): 12 s (bands at 45 k-points) and 22 s (bands at 109 k-points) on 4 vCPUs (Intel Xeon).", "r²SCAN+SOC single point with band energies (7 atoms, 48 k-points, with a search for the band edges over many further k-points): 18 s on 16 vCPUs (Intel Xeon).", "Together these used 15 vCPU-minutes.", "Of these, the runs added for a study of the band edges with spin–orbit coupling (methods run: r²SCAN, r²SCAN+SOC) used 8.8 vCPU-minutes.", "A calculation may also rest on runs that weren't added for it."]}}